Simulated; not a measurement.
{"material": "amorphous SiO₂/largely crystalline HfO₂ with an oxide layer of 75% Ge and 25% Sc", "family": "dipole layers between amorphous silica and largely crystalline hafnia", "design": {"dopant": "Ge", "codopant": "Sc", "share": 25}, "added_cations_1e14_per_cm2": {"Ge": 5.44, "Sc": 1.81}, "method": "Learned potentials made this structure. NEP89 quenched the two films, and PET-MAD relaxed them, and then, with every mass set to 25 u, melted the middle of the stack at 5000 K, held it at 3200 K for 4.5 ps, cooled it to 1400 K in 9 ps and then to 100 K, and relaxed it. r²SCAN at 500 eV (PAW, Γ point, dipole correction) then relaxed it for up to 12 steps, towards 0.12 eV/Å. Atoms tagged 0 stayed where the potentials put them, and those tagged 2 moved as one body. The undoped stacks' and crystalline oxides' values were calculated beforehand in the DFT code, with the same PAW files. A threshold shift is the vacuum step of a blank, which is the same stack with a layer of HfO₂, less this stack's.", "check_against_measurements": "This method missed its check: for six elements, differences between mean shifts were 0.32 V off, where 0.25 was allowed and predicting no change gives 0.44. That supports a large change's direction, and not its size. The other quantities are unchecked. No measured shift was compared for Ge. Measured with Sc alone, in other stacks: −0.05 V for a whole film of its oxide, with fixed charge taken out (Adachi et al., ECS Transactions 11(4), 157, 2007).", "limits": "There is no silicon channel, gate metal or fixed charge, and the layer was put at the interface by hand. The potentials have no explicit long-range electrostatics. PET-MAD's energies favour large dipoles more than r²SCAN's do, so it probably exaggerates differences between layers. The slab's free faces can set its gap. The melt's height is fixed by an assumed volume for each oxide, which the added thickness mostly repeats.", "note": "This is one small glass. Its step scatters from glass to glass by 0.6 to 1.2 V, depending on the layer, so only the mean of many is a prediction. A state's shares are as the DFT code divides it among the atoms, and another division would give other shares.", "zero_of_the_shifts": "The blank only adds HfO₂ to HfO₂, which should shift nothing, yet its vacuum step lies 0.26 ± 0.05 V from that of the stack with no layer, for an unknown cause. So the zero of these shifts is unsure by about that much, and those from the blank were mostly more negative than the measured ones. This layer's mean shift is negative from the blank and positive from the stack with no layer, so the calculation doesn't show which way it moves a threshold.", "threshold_shift_of_all_cells_V": {"mean": -0.176, "standard_error": 0.079, "cells": 125, "mean_from_the_stack_with_no_layer": 0.093}, "r2SCAN": {"vacuum_step_hafnia_less_silica_eV": -2.238, "slab_gap_eV": 3.489, "highest_filled_state_shares": {"Si": 0.03, "O": 0.95, "Hf": 0.0, "Ge": 0.0, "Sc": 0.02}, "lowest_empty_state_shares": {"Si": 0.0, "O": 0.51, "Hf": 0.48, "Ge": 0.01, "Sc": 0.0}, "threshold_shift_V": 1.078, "largest_force_left_eV_per_angstrom": 0.05, "dopants": {"Ge": {"effective_coordination_number": 4.08, "oxygen_bond_angstrom": 1.755, "share_of_its_oxygens_on_Si": 0.2, "share_of_its_oxygens_on_Hf": 0.65}, "Sc": {"effective_coordination_number": 4.65, "oxygen_bond_angstrom": 2.034, "share_of_its_oxygens_on_Si": 0.56, "share_of_its_oxygens_on_Hf": 0.56}}, "Si_O_Si_bridges": 42, "oxygens_on_one_Si": 12, "O_O_bonds": 0}, "structure_from_the_learned_potentials": {"cell_angstrom": [10.5, 10.5, 29.0], "elements": "Si Si O O Si O Si O Si Si O O O O O O Si O O Si O O Si O O O O O Si O O O O Si O O Si Si O O Si O Si Si O O Si Si O O O O O O Si O O O O O O O Si O O Si O Si Si O O Si O O O O O O Hf O Hf O O O Hf O O O O O O O Hf O O Hf O O O Hf O Hf Hf Hf Hf O Hf O Hf Hf O Hf O O O O O Hf O O Hf Hf O O Hf Hf O O O O O O O O O Hf Hf O O O Hf O Hf Hf O Ge O O O Ge O O O O Ge Ge O O O Sc O O Ge Ge O O Sc", "tags": "01010000111000011101111001001111111001100001110001010110001110011110111022211112211121111122122211112122122121122121211221212111121112221121111211111111111111111111111", "positions_angstrom": [[4.026, 0.804, 5.974], [7.987, 2.414, 12.004], [7.85, 9.579, 5.128], [5.607, 5.138, 9.54], [6.425, 9.243, 5.886], [7.815, 1.216, 8.342], [9.622, 6.257, 5.803], [5.628, 2.714, 8.621], [2.41, 8.127, 12.48], [2.41, 2.574, 10.664], [0.0, 5.618, 11.888], [0.784, 2.546, 5.283], [5.471, 4.987, 5.334], [0.204, 5.222, 5.103], [9.85, 6.064, 7.422], [7.944, 6.329, 9.872], [7.171, 2.514, 9.03], [2.063, 9.516, 8.94], [6.724, 6.075, 7.395], [7.066, 5.418, 8.842], [10.293, 4.481, 9.514], [1.966, 1.776, 9.319], [10.469, 4.247, 11.112], [9.876, 7.841, 5.456], [8.093, 5.905, 5.294], [3.891, 7.618, 12.838], [2.8, 4.302, 5.222], [1.184, 4.244, 7.296], [7.833, 6.991, 11.361], [8.138, 0.865, 12.568], [1.486, 6.564, 8.733], [2.38, 9.71, 12.758], [5.379, 8.039, 18.162], [4.662, 3.953, 8.951], [7.811, 3.968, 8.623], [3.598, 0.368, 7.508], [8.024, 10.09, 8.252], [1.478, 8.058, 9.481], [1.315, 7.571, 13.546], [4.524, 2.376, 5.818], [1.084, 0.961, 5.586], [5.212, 10.276, 5.502], [9.383, 9.387, 5.698], [9.601, 9.26, 10.707], [9.434, 3.109, 11.676], [1.463, 3.702, 11.235], [1.238, 4.073, 5.684], [2.177, 0.593, 8.296], [4.113, 4.438, 7.475], [6.829, 0.909, 14.765], [6.049, 7.687, 5.487], [2.147, 7.781, 10.93], [2.629, 0.649, 5.106], [8.344, 9.784, 9.805], [7.232, 10.434, 13.531], [6.734, 9.429, 7.488], [9.28, 9.691, 7.303], [1.032, 0.646, 7.174], [7.208, 2.27, 10.61], [3.696, 3.423, 10.142], [10.41, 8.36, 9.66], [10.432, 10.447, 5.005], [4.257, 4.004, 5.918], [5.901, 9.782, 12.845], [8.769, 4.738, 15.043], [8.593, 8.618, 15.597], [0.084, 10.309, 11.508], [0.467, 5.274, 8.316], [1.287, 0.365, 12.532], [8.124, 6.03, 12.637], [0.674, 0.79, 13.998], [6.55, 6.152, 5.801], [5.436, 9.79, 23.183], [7.902, 8.371, 21.84], [2.886, 9.914, 23.296], [7.632, 7.823, 16.733], [4.207, 0.75, 15.26], [0.246, 1.17, 21.339], [0.242, 0.798, 15.97], [10.409, 9.942, 23.339], [9.738, 1.368, 22.986], [1.035, 5.572, 14.951], [0.196, 8.338, 21.406], [6.925, 10.144, 19.59], [9.504, 4.705, 22.854], [0.935, 9.408, 16.338], [9.771, 7.646, 15.132], [0.111, 4.84, 21.145], [5.14, 5.445, 17.792], [1.283, 3.117, 19.585], [2.997, 6.572, 23.224], [7.926, 4.519, 21.67], [2.064, 1.303, 18.968], [0.501, 3.03, 23.133], [8.37, 6.397, 23.314], [6.657, 9.976, 21.613], [3.015, 3.414, 14.968], [7.111, 3.288, 13.013], [5.311, 5.078, 21.19], [0.617, 8.57, 18.375], [5.465, 1.315, 21.378], [3.724, 8.435, 19.261], [4.141, 8.254, 22.735], [1.83, 3.026, 21.607], [7.291, 8.091, 18.732], [2.653, 8.281, 21.32], [1.542, 9.977, 21.69], [3.98, 0.172, 18.93], [4.192, 1.068, 22.987], [8.584, 0.575, 18.208], [0.926, 6.884, 19.684], [9.563, 8.046, 22.891], [0.31, 6.457, 23.195], [7.463, 3.934, 17.309], [2.731, 4.819, 21.38], [6.076, 3.506, 19.396], [5.718, 1.758, 23.995], [4.274, 4.683, 19.485], [9.105, 9.053, 18.756], [8.588, 2.977, 23.695], [6.867, 6.346, 21.797], [7.987, 4.071, 19.387], [7.976, 0.887, 22.265], [3.714, 2.677, 19.49], [4.26, 4.955, 22.889], [5.228, 7.103, 16.105], [7.495, 6.338, 19.729], [2.564, 8.26, 17.742], [5.301, 8.364, 20.98], [3.417, 3.032, 23.058], [1.724, 9.845, 19.646], [5.415, 9.034, 15.718], [2.269, 4.593, 17.432], [5.489, 6.784, 23.171], [2.671, 1.163, 21.466], [1.624, 6.481, 21.626], [5.435, 1.466, 19.187], [8.288, 2.143, 19.458], [5.949, 4.31, 23.675], [3.462, 6.451, 19.618], [1.522, 7.538, 15.681], [0.492, 6.767, 17.32], [0.844, 5.165, 18.722], [6.778, 2.824, 22.756], [6.294, 7.476, 11.438], [1.714, 4.264, 15.781], [8.891, 8.197, 11.71], [2.182, 1.515, 16.932], [0.138, 0.71, 18.175], [5.75, 0.187, 15.914], [8.989, 10.044, 16.312], [0.366, 3.12, 15.897], [3.4, 6.912, 15.629], [7.956, 9.132, 14.19], [5.798, 4.123, 16.852], [9.152, 3.674, 16.382], [8.941, 1.921, 16.569], [6.468, 0.716, 17.458], [9.604, 4.42, 18.069], [7.071, 4.975, 13.917], [5.647, 4.938, 15.368], [4.821, 2.676, 17.102], [5.553, 8.054, 12.906], [3.53, 2.116, 15.985], [6.104, 7.001, 14.209], [2.286, 1.47, 11.844], [10.055, 6.25, 13.631]]}, "structure_after_r2SCAN": {"cell_angstrom": [10.5, 10.5, 29.0], "elements": "Si Si O O Si O Si O Si Si O O O O O O Si O O Si O O Si O O O O O Si O O O O Si O O Si Si O O Si O Si Si O O Si Si O O O O O O Si O O O O O O O Si O O Si O Si Si O O Si O O O O O O Hf O Hf O O O Hf O O O O O O O Hf O O Hf O O O Hf O Hf Hf Hf Hf O Hf O Hf Hf O Hf O O O O O Hf O O Hf Hf O O Hf Hf O O O O O O O O O Hf Hf O O O Hf O Hf Hf O Ge O O O Ge O O O O Ge Ge O O O Sc O O Ge Ge O O Sc", "tags": "01010000111000011101111001001111111001100001110001010110001110011110111022211112211121111122122211112122122121122121211221212111121112221121111211111111111111111111111", "positions_angstrom": [[4.026, 0.804, 5.974], [7.974, 2.468, 11.994], [7.85, 9.579, 5.128], [5.61, 5.128, 9.543], [6.425, 9.243, 5.886], [7.815, 1.216, 8.342], [9.622, 6.257, 5.803], [5.628, 2.714, 8.621], [2.326, 8.194, 12.487], [2.388, 2.598, 10.651], [-0.027, 5.644, 11.884], [0.784, 2.546, 5.283], [5.471, 4.987, 5.334], [0.204, 5.222, 5.103], [9.85, 6.064, 7.422], [7.918, 6.355, 9.844], [7.176, 2.525, 9.007], [2.052, 9.518, 8.942], [6.724, 6.075, 7.395], [7.058, 5.416, 8.825], [10.258, 4.496, 9.51], [1.955, 1.776, 9.32], [10.458, 4.274, 11.104], [9.876, 7.841, 5.456], [8.093, 5.905, 5.294], [3.812, 7.679, 12.818], [2.8, 4.302, 5.222], [1.184, 4.244, 7.296], [7.769, 7.025, 11.314], [8.083, 0.919, 12.57], [1.479, 6.564, 8.751], [2.304, 9.776, 12.775], [5.1, 8.114, 18.075], [4.66, 3.948, 8.947], [7.811, 3.976, 8.595], [3.598, 0.368, 7.508], [8.024, 10.09, 8.252], [1.452, 8.067, 9.474], [1.2, 7.67, 13.543], [4.524, 2.376, 5.818], [1.084, 0.961, 5.586], [5.212, 10.276, 5.502], [9.383, 9.387, 5.698], [9.57, 9.258, 10.7], [9.444, 3.136, 11.71], [1.47, 3.771, 11.184], [1.238, 4.073, 5.684], [2.177, 0.593, 8.296], [4.113, 4.438, 7.475], [6.614, 0.987, 14.674], [6.049, 7.687, 5.487], [2.069, 7.819, 10.951], [2.629, 0.649, 5.106], [8.304, 9.767, 9.813], [7.085, 10.518, 13.46], [6.734, 9.429, 7.488], [9.28, 9.691, 7.303], [1.032, 0.646, 7.174], [7.228, 2.325, 10.591], [3.703, 3.41, 10.145], [10.384, 8.378, 9.645], [10.432, 10.447, 5.005], [4.257, 4.004, 5.918], [5.779, 9.865, 12.734], [8.545, 4.844, 15.037], [8.381, 8.684, 15.545], [0.017, 10.329, 11.508], [0.467, 5.274, 8.316], [1.199, 0.416, 12.53], [8.022, 6.039, 12.573], [0.548, 0.854, 13.981], [6.55, 6.152, 5.801], [5.059, 9.874, 23.115], [7.524, 8.455, 21.773], [2.509, 9.997, 23.229], [7.409, 7.89, 16.676], [3.974, 0.822, 15.15], [-0.134, 1.263, 21.276], [-0.015, 0.874, 15.915], [10.032, 10.025, 23.272], [9.36, 1.451, 22.919], [0.824, 5.664, 14.92], [-0.184, 8.41, 21.34], [6.568, 10.217, 19.536], [9.128, 4.788, 22.786], [0.669, 9.495, 16.352], [9.584, 7.745, 15.082], [-0.277, 4.917, 21.079], [4.875, 5.512, 17.687], [0.976, 3.204, 19.522], [2.62, 6.655, 23.156], [7.549, 4.603, 21.602], [1.761, 1.382, 18.9], [0.124, 3.114, 23.065], [7.993, 6.48, 23.246], [6.28, 10.059, 21.546], [2.748, 3.475, 14.919], [7.07, 3.324, 12.99], [4.942, 5.142, 21.12], [0.294, 8.611, 18.34], [5.088, 1.398, 21.31], [3.453, 8.486, 19.175], [3.764, 8.337, 22.667], [1.454, 3.11, 21.54], [7.01, 8.187, 18.651], [2.276, 8.364, 21.253], [1.165, 10.06, 21.622], [3.666, 0.229, 18.887], [3.816, 1.151, 22.92], [8.307, 0.696, 18.129], [0.585, 6.953, 19.631], [9.186, 8.13, 22.824], [-0.067, 6.54, 23.128], [7.177, 4.018, 17.257], [2.354, 4.902, 21.312], [5.761, 3.59, 19.318], [5.341, 1.841, 23.927], [3.961, 4.739, 19.349], [8.804, 9.18, 18.716], [8.211, 3.06, 23.628], [6.49, 6.429, 21.729], [7.666, 4.167, 19.328], [7.599, 0.97, 22.198], [3.405, 2.734, 19.397], [3.883, 5.038, 22.821], [5.025, 7.158, 15.994], [7.164, 6.439, 19.669], [2.256, 8.295, 17.698], [4.929, 8.436, 20.927], [3.04, 3.115, 22.99], [1.346, 9.934, 19.577], [5.207, 9.091, 15.605], [2.029, 4.678, 17.402], [5.112, 6.867, 23.103], [2.294, 1.246, 21.398], [1.247, 6.564, 21.558], [5.131, 1.528, 19.091], [7.938, 2.231, 19.402], [5.572, 4.393, 23.607], [3.144, 6.505, 19.534], [1.305, 7.632, 15.671], [0.206, 6.814, 17.269], [0.558, 5.237, 18.653], [6.401, 2.908, 22.688], [6.248, 7.56, 11.38], [1.467, 4.337, 15.746], [8.882, 8.177, 11.712], [1.946, 1.553, 16.87], [-0.166, 0.898, 18.104], [5.518, 0.25, 15.791], [8.743, 10.12, 16.264], [0.119, 3.203, 15.909], [3.192, 7.01, 15.589], [7.764, 9.199, 14.132], [5.528, 4.186, 16.744], [8.884, 3.753, 16.346], [8.641, 2.001, 16.47], [6.177, 0.764, 17.367], [9.312, 4.482, 18.039], [6.91, 5.029, 13.847], [5.408, 4.97, 15.244], [4.548, 2.743, 17.031], [5.471, 8.131, 12.834], [3.272, 2.158, 15.904], [5.996, 7.064, 14.142], [2.188, 1.529, 11.854], [9.912, 6.386, 13.535]]}, "run_times": ["melt and quench of 2 cells with the learned potential PET-MAD, 64 runs (167 atoms): 2,068 to 11,118 s each on 4 vCPUs (AMD EPYC, Intel Xeon).", "r²SCAN relaxation, 128 runs (167 atoms): 99 to 1,210 s each on 16 vCPUs (AMD EPYC, Intel Xeon).", "HSE06 single point, 4 runs (167 atoms): 429 to 736 s each on 16 vCPUs (AMD EPYC)."]}